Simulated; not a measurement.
{"series": "The resistivity of N paired with a vacancy or a displaced atom in conductors for wiring", "what_changes": "the conductor, and the pair", "about": "These values are gathered from the members' own records, and the series may have further members that aren't given here. A pair of members is compared in the methods that have both. The methods disagree on it if two put it in opposite orders, each by more than any stated margin, and it's otherwise too close to tell if one is within that margin. Signs are counted likewise. A percentage is null where the mean size is within the margin. Agreement between methods doesn't show that they're right.", "quantities": [{"quantity": "the added resistivity in the dilute limit, in µΩ·cm per at.%, as a mean over directions", "methods_and_checks": ["The cold residual resistivity of a lone relaxed defect, by plane-wave PAW DFT, with no spin–orbit coupling. This method passed its lab check on elemental metals. The main method differed from the measured residual resistivities of 67 solutes and vacancies, in 12 elemental metals, by 30% on average, where our limit for passing is 35%. The 6 vacancies were off by a factor of 1.6 on average (5 too high), and the 12 solutes in cobalt by a factor of 1.6 on average (11 too low). The worst was a magnetic solute, too low by a factor of 4.9 in r²SCAN, but within a quarter in three other functionals. The main method differed from 6 less certain values, among them Ru's only two, by a factor of 2.3 on average. We found no measurement for Rh, Ir or a compound."], "members": [{"member": "NiAl: N at a vacancy of Ni, near Ni on the Al site", "r²SCAN": 15.8, "PBEsol": 15.7, "RPBE": 15.7, "LAK": 16.0}, {"member": "NiSi: N at a vacancy of Ni, near Ni on the Si site", "note": "Another form lies within 0.04 eV, and may be the real one.", "r²SCAN": 34.6, "PBEsol": 34.1, "RPBE": 34.8, "LAK": 35.3}, {"member": "RuAl: N near the Al site, with its atom gone and one or more others displaced", "note": "It has a moment only in r²SCAN, and r²SCAN tends to overstate metals' moments.", "r²SCAN": 15.1, "PBEsol": 16.3, "RPBE": 16.8}, {"member": "Al: N in a hole 3.2 Å from a vacancy on the Al site", "note": "In r²SCAN the pair is hardly bound, if at all, as its energy is +0.00 eV against two separate defects, N between the sites and a vacancy on the Al site.", "r²SCAN": 5.39, "PBEsol": 5.07, "RPBE": 5.04, "LAK": 5.58}, {"member": "CuAl: N at a vacancy of Cu, near Cu on the Al site 2d", "note": "In r²SCAN it lies 0.7 eV above two separate defects, N bound to a vacancy on the Cu site 4i (number 1) and Cu on the Al site 2d, so it's probably only metastable against parting into those.", "r²SCAN": 25.8, "PBEsol": 25.1, "RPBE": 24.4, "LAK": 25.9}, {"member": "CuAl: N at a vacancy of Cu, near Cu on the Al site 4i (number 2)", "note": "In r²SCAN the pair is hardly bound, if at all, as its energy is +0.10 eV against two separate defects, N bound to a vacancy on the Cu site 4i (number 1) and Cu on the Al site 4i (number 2).", "r²SCAN": 26.1, "PBEsol": 25.2, "RPBE": 24.7, "LAK": 26.3}, {"member": "IrAl: N at a vacancy of Ir, near Ir on the Al site", "note": "Its r²SCAN energy of formation is about 0.8 eV lower than in the small cell, and so may not have converged. Spin–orbit coupling, which these values lack, raises the small cell's by 17%.", "r²SCAN": 118.0, "PBEsol": 111.0, "RPBE": 108.0, "LAK": 134.0}, {"member": "Mo3Si: N at a vacancy of Mo, near Mo on the Si site", "r²SCAN": 35.2, "PBEsol": 35.6, "RPBE": 35.7, "LAK": 34.8}, {"member": "Nb: N in a hole 3.9 Å from a vacancy on the Nb site", "r²SCAN": 9.77, "PBEsol": 9.29, "RPBE": 9.64, "LAK": 10.6}, {"member": "Ni2Al3: N at a vacancy of Ni, near Ni on the Al site 1a", "r²SCAN": 37.0, "PBEsol": 36.4, "RPBE": 36.9, "LAK": 37.3}, {"member": "Ni2Al3: N at a vacancy of Ni, near Ni on the Al site 2d", "r²SCAN": 41.1, "PBEsol": 38.1, "RPBE": 38.4, "LAK": 44.4}, {"member": "Ni3Al: N at a vacancy of Ni, near Ni on the Al site"}, {"member": "NiSi2: N in a hole 2.3 Å from a vacancy on the Si site", "note": "By our own energies silicon separates from this compound before it reaches its exact composition. Even beside silicon, Ni would occupy more than 2% of the Si sites at 400 °C in r²SCAN and RPBE, though not in PBEsol, so the real crystal may never be dilute in its defects.", "r²SCAN": 37.3, "PBEsol": 33.0, "RPBE": 31.5, "LAK": 39.6}, {"member": "RhAl: N at a vacancy of Rh, near Rh on the Al site", "note": "Its r²SCAN energy of formation is about 0.4 eV lower than in the small cell, and so may not have converged.", "r²SCAN": 72.5, "PBEsol": 69.8, "RPBE": 67.5, "LAK": 77.0}, {"member": "Ru2Al3: N at a vacancy of Ru, near Ru on the Al site 2a", "note": "In r²SCAN the pair is hardly bound, if at all, as its energy is +0.06 eV against two separate defects, N bound to a vacancy on the Ru site and Ru on the Al site 2a.", "r²SCAN": 95.7, "PBEsol": 99.6, "RPBE": 99.5}, {"member": "TiAl: N at a vacancy of Ti, near Ti on the Al site"}, {"member": "ZrSi2: N in a hole 2.0 Å from a vacancy on the Si site 4c (number 1)", "r²SCAN": 61.2, "PBEsol": 59.7, "RPBE": 58.3, "LAK": 61.7}, {"member": "Al2Sc: N in a hole 3.2 Å from a vacancy on the Sc site", "r²SCAN": 45.6, "PBEsol": 46.4, "RPBE": 46.0, "LAK": 45.4}, {"member": "Al3Ni: N near the Al site 8d, with its atom gone and one or more others displaced", "r²SCAN": 54.0, "PBEsol": 51.2, "RPBE": 51.0, "LAK": 55.6}, {"member": "Al3Y: N in a hole 3.6 Å from a vacancy on the Y site", "r²SCAN": 65.7, "PBEsol": 66.2, "RPBE": 66.0, "LAK": 63.8}, {"member": "AuAl2: N at a vacancy of Au, near Au on the Al site", "note": "Spin–orbit coupling, which these values lack, raises the small cell's by 20%.", "r²SCAN": 21.0, "PBEsol": 20.3, "RPBE": 20.2, "LAK": 21.1}, {"member": "AuAl: N at a vacancy of Au, near Au on the Al site 2e (number 1)", "note": "A host atom has moved 2.68 Å from its site, so the method is less reliable for it. Even the large cell's outer half moves by 0.04 Å (rms), where under 0.01 is usual, so the defect's resistivity and energy may depend on the cell. In r²SCAN the pair is hardly bound, if at all, as its energy is -0.02 eV against two separate defects, N near the Au site 2e (number 1), with its atom gone and one or more others displaced, and Au on the Al site 2e (number 1).", "r²SCAN": 37.3, "PBEsol": 35.0, "RPBE": 34.7, "LAK": 37.8}, {"member": "AuAl: N at a vacancy of Au, near Au on the Al site 2e (number 2)", "note": "Even the large cell's outer half moves by 0.05 Å (rms), where under 0.01 is usual, so the defect's resistivity and energy may depend on the cell. In r²SCAN it lies 0.8 eV above two separate defects, N near the Au site 2e (number 1), with its atom gone and one or more others displaced, and Au on the Al site 2e (number 2), so it's probably only metastable against parting into those.", "r²SCAN": 34.0, "PBEsol": 32.0, "RPBE": 31.5, "LAK": 34.4}, {"member": "Cu2Al3: N at a vacancy of Cu, near Cu on the Al site 1a", "note": "Even the large cell's outer half moves by 0.04 Å (rms), where under 0.01 is usual, so the defect's resistivity and energy may depend on the cell.", "r²SCAN": 36.4, "PBEsol": 33.8, "RPBE": 29.6, "LAK": 36.4}, {"member": "Cu2Al3: N at a vacancy of Cu, near Cu on the Al site 2d", "r²SCAN": 38.7, "PBEsol": 35.1, "RPBE": 31.2, "LAK": 39.0}, {"member": "HfAl: N at a vacancy of Al, near Al on the Hf site", "note": "Another form lies within 0.04 eV, and may be the real one.", "r²SCAN": 55.6, "PBEsol": 57.5, "RPBE": 56.6, "LAK": 53.4}, {"member": "HfAl: N in a hole 2.1 Å from a vacancy on the Al site", "r²SCAN": 30.8, "PBEsol": 31.2, "RPBE": 31.4, "LAK": 30.4}, {"member": "HfSi2: N in a hole 2.0 Å from a vacancy on the Si site 4c (number 1)", "r²SCAN": 75.0, "PBEsol": 69.6, "RPBE": 72.3, "LAK": 75.8}, {"member": "LiAl: N in a hole 2.8 Å from a vacancy on the Li site", "note": "A host atom has moved 0.93 Å from its site, so the method is less reliable for it. Its r²SCAN energy of formation is about 0.4 eV lower than in the small cell, and so may not have converged. In LAK the program warns that the defect's disturbance fills the supercell.", "r²SCAN": 64.1, "PBEsol": 48.5, "RPBE": 47.5, "LAK": 88.7}, {"member": "LiAl: N near the Al site, with its atom gone and one or more others displaced", "note": "Its r²SCAN energy of formation is about 0.4 eV lower than in the small cell, and so may not have converged. In LAK the program warns that the defect's disturbance fills the supercell.", "r²SCAN": 236.0, "PBEsol": 138.0, "RPBE": 140.0, "LAK": 364.0}, {"member": "Os2Al3: N at a vacancy of Os, near Os on the Al site 2a", "note": "Spin–orbit coupling, which these values lack, raises the small cell's by 21%. In r²SCAN the pair is hardly bound, if at all, as its energy is +0.13 eV against two separate defects, N bound to a vacancy on the Os site and Os on the Al site 2a. It has a moment only in r²SCAN, and r²SCAN tends to overstate metals' moments.", "r²SCAN": 114.0, "PBEsol": 106.0, "RPBE": 110.0}, {"member": "OsAl: N near the Al site, with its atom gone and one or more others displaced", "note": "Spin–orbit coupling, which these values lack, raises the small cell's by 19%.", "r²SCAN": 14.7, "PBEsol": 14.3, "RPBE": 14.7, "LAK": 15.2}, {"member": "Pd2Al3: N at a vacancy of Pd, near Pd on the Al site 1a", "note": "In r²SCAN it lies 0.3 eV above two separate defects, N as an extra atom that has pushed Pd off its site and a vacancy on the Al site 1a, so it's probably only metastable against parting into those.", "r²SCAN": 41.8, "PBEsol": 40.2, "RPBE": 39.5, "LAK": 42.7}, {"member": "Pd2Al3: N at a vacancy of Pd, near Pd on the Al site 2d", "r²SCAN": 35.4, "PBEsol": 34.7, "RPBE": 34.0, "LAK": 35.8}, {"member": "PdSi: N near the Si site, with its atom gone and one or more others displaced", "note": "A host atom has moved 2.20 Å from its site, so the method is less reliable for it. Even the large cell's outer half moves by 0.03 Å (rms), where under 0.01 is usual, so the defect's resistivity and energy may depend on the cell.", "r²SCAN": 46.2, "PBEsol": 45.9, "RPBE": 47.7, "LAK": 47.6}, {"member": "Pt2Al3: N at a vacancy of Pt, near Pt on the Al site 1a", "r²SCAN": 58.8, "PBEsol": 57.4, "RPBE": 57.1, "LAK": 59.8}, {"member": "Pt2Al3: N at a vacancy of Pt, near Pt on the Al site 2d", "r²SCAN": 54.0, "PBEsol": 52.7, "RPBE": 52.0, "LAK": 54.9}, {"member": "Pt2Si: N in a hole 2.4 Å from a vacancy on the Si site", "r²SCAN": 25.2, "PBEsol": 24.9, "RPBE": 25.7, "LAK": 25.7}, {"member": "Pt: N in a hole 4.2 Å from a vacancy on the Pt site"}, {"member": "PtAl2: N at a vacancy of Pt, near Pt on the Al site", "note": "Even the large cell's outer half moves by 0.04 Å (rms), where under 0.01 is usual, so the defect's resistivity and energy may depend on the cell. Another form lies within 0.04 eV, and may be the real one.", "r²SCAN": 19.0, "PBEsol": 18.7, "RPBE": 18.9, "LAK": 19.2}, {"member": "Sc2Al: N in a hole 3.9 Å from a vacancy on the Sc site 2a"}, {"member": "W5Si3: N at a vacancy of W, near W on the Si site 8h", "note": "Its r²SCAN energy of formation is about 0.4 eV lower than in the small cell, and so may not have converged. Spin–orbit coupling, which these values lack, raises the small cell's by 18%.", "r²SCAN": 89.7, "PBEsol": 86.6, "RPBE": 89.6, "LAK": 93.9}, {"member": "YAl: N near the Y site, with its atom gone and one or more others displaced"}, {"member": "ZrAl: N in a hole 2.2 Å from a vacancy on the Al site", "r²SCAN": 32.3, "PBEsol": 33.9, "RPBE": 33.1, "LAK": 32.1}, {"member": "ZrAl: N in a hole 3.7 Å from a vacancy on the Zr site", "note": "Another form lies within 0.04 eV, and may be the real one.", "r²SCAN": 51.1, "PBEsol": 50.3, "RPBE": 51.2, "LAK": 52.3}]}]}